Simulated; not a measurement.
{"property": "formation energy and charge levels of a defect in a 2D semiconductor or insulator", "host": "monolayer HfS₂ (1T)", "formula": "HfS2", "defect": "Y on a site of S", "symbol": "Y_S", "series": ["Atoms on a site of S, in monolayer HfS₂, with what is put in changing", "Monolayers with Y on the site of an anion, with the host changing"], "method": "Plane-wave PAW DFT in our DFT code, on a free-standing monolayer that repeats only in its plane, with no symmetry and no vibrations. r²SCAN+rVV10 made 65 rough relaxations in a cell of 36 sites at one k-point, from different sites, remade bonds, random moves and net spins, and from the lowest neutral shapes among 120 relaxations in a learned potential. The search had no starts from the learned potential PET-MAD. In 3,051 other cases its starts gave a neutral form over 0.1 eV (4% of a typical gap) below the other first starts' in 1.0%, and such a form of another defect in 2.4%. That test covered only neutral states. r²SCAN+rVV10 relaxed the lowest few at each charge in the main cell of 108 sites at Γ, and HSE06, which has no dispersion here, relaxed the lowest few of those, and each charge's shape at the next. r²SCAN+rVV10 also tried HSE06's lowest. rev-vdW-DF2 relaxed only r²SCAN+rVV10's lowest, or failing that HSE06's. Each of these three functionals has its own lattice, which is held. Forces were brought under 0.025 eV/Å. The charges from −2 to +2 were tried. The screened hybrid is a single point on HSE06's structure. It is r²SCAN with a share of exact exchange that follows the sheet's calculated screening, from 10% at short range to 100% at long range. Spin–orbit coupling is only in the values that name it, which are single points with any moment along the normal. Each listed charge's lowest state in the main cell was tested by our DFT code's search for lower electronic states. A charged cell is corrected to a lone defect by our own form of the dielectric-slab correction (after Komsa and others, Phys. Rev. X 4, 031044), with r²SCAN+rVV10's static polarisabilities and the far atoms' potentials.", "lab_check_and_known_error": "This kind missed its lab check for levels, sites and ionisation energies, and passed it for the type of doping. The levels were measured by tunnelling in Mo and W dichalcogenides on substrates, while these sheets are free, and are themselves uncertain by 0.1 to 0.35 eV. With spin–orbit shifts added, HSE06's one-electron levels missed 21 measured depths by 0.30 eV on average (14% of the gap, against a mark of 10%), mostly by being shallower, and ordered 87% of clearly different pairs rightly. Its charge transition levels missed 12 by 0.29 eV (15%), the screened hybrid's by 0.27 (14%), and both ordered only 55% rightly. HSE06 had the measured type of doping in 24 of 26 cases, and the site, shape or spin in 10 of 14, some of them measured on thicker crystals, and two hosts' ionisation energies missed by 3% on average. Before doubtful measurements were set aside those were 25 of 29, 10 of 15 and, for three hosts, 6%. No formation energy was checked against a measurement. In r²SCAN+rVV10, and mostly in Mo and W dichalcogenides, a cell about twice as large moved formation energies and levels by 0.02 eV on average (under 1% of the mean energy or gap), though a shallow carrier's can move by 0.2. In that functional VASP repeated 49 formation energies to 0.02 eV on average (0.7% of their mean size), and 99 levels to under 0.01 eV (0.3% of the gap). In 59 cases from across this kind, a search with three times the starts found an HSE06 state that was over 0.1 eV lower (4% of a typical gap) at 10 of 195 charges, by up to 0.85 eV, though at none in a Mo or W dichalcogenide.", "definitions": "A defect counts as named while its guests stay near their sites and no other atom leaves its own by most of a bond. Other defects of the same atoms, such as swaps, weren't searched in full. Charge transition levels are thermodynamic, between the lowest shapes and spins found at each charge, and include the weakly screened energy of charging a sheet in vacuum. Of the band gaps, only the screened hybrid's and G₀W₀'s have that energy too, so a level just beyond another method's edge (a negative depth) can be inside a free sheet's gap. The screened hybrid's depths can be a few tenths of an eV too large, as its gap is mostly wider than G₀W₀'s and lacks spin–orbit coupling. A substrate or a dielectric would narrow the gap, and make donors and acceptors shallower. A carrier spreads over the cell if its mean weight on the outer half of the atoms is over 60% of that on all. A charge that is only such a carrier isn't counted, and a method that doesn't hold a charge has no value for its levels. A defect that is positive at mid-gap acts as a donor, and one that is negative as an acceptor, while a neutral one may still be a deep trap. There two charges are given where a level lies within 0.1 eV, and a neutral defect's spread carrier counts as given up. The screening length is 2π times the in-plane polarisability. One-electron levels are Kohn–Sham eigenvalues above that method's valence band, aligned by the far atoms with no charge correction. They're among the ten bands on either side of the last filled one, less those that spread over the cell. Without spin or spin–orbit coupling each holds two electrons. HSE06's solid reservoirs have r²SCAN+rVV10's cells, which are scaled to its own minimum unless they hold layers, chains or molecules. In a limit that is rich in one of the host's elements, the monolayer sets the other's, and no further compound is considered. A method in which the monolayer is unstable against its elements has no such limits. Heights count from the bent sheet, and nearest atoms are in Å from the defect's middle, with z along the normal. Moments are Hirshfeld's. A small v is a vacancy.", "notes": ["Y_S(+1) has another spin within 0.05 eV in HSE06, so its spin is undecided.", "Y_S(0) has another spin within 0.05 eV in HSE06, so its spin is undecided.", "Y_S(-1) is counted, in r²SCAN+rVV10 and the runs that start from it, with a net spin of 0 μB.", "Y_S(-1) has another spin within 0.05 eV in HSE06, so its spin is undecided.", "The charge +3 wasn't tried, and may be stable too."], "host_values": {"lattice_constants_Å": {"HSE06": [3.649], "r²SCAN+rVV10": [3.633], "rev-vdW-DF2": [3.629]}, "bonds_in_HSE06_Å": {"Hf–S": [2.55]}, "band_gap_eV": {"HSE06": 2.18, "screened hybrid": 3.05, "r²SCAN+rVV10": 1.63, "rev-vdW-DF2": 1.22, "r²SCAN+rVV10 with spin–orbit coupling": 1.56, "G₀W₀ from r²SCAN, on HSE06's structure": 3.04}, "valence_band_from_the_vacuum_eV": {"HSE06": -7.06, "screened hybrid": -7.5, "r²SCAN+rVV10": -6.71, "rev-vdW-DF2": -6.52, "r²SCAN+rVV10 with spin–orbit coupling": -6.64}, "static_screening_length_in_r²SCAN+rVV10_Å": 101.8, "carriers_trapped_by_the_perfect_sheet": {"about": "In the same cells and methods, the sheet with no defect was searched for a pair of holes or of electrons that traps itself, from joined atoms and broken bonds, and in HSE06 for a single carrier, from a few distortions. A positive depth means that they are lower trapped than in the band, and a negative one that the state is metastable. No barrier to trapping was calculated, and none of this was checked against a measurement.", "states": [{"carriers": "two holes", "structure_in_HSE06": "Of the host's atoms, these have drawn together: S–S from 3.65 to 2.09 Å. Of the host's atoms, these have drawn apart: Hf–S from 2.55 to 3.66 Å (×2). The sheet bends by 0.2 Å across the cell.", "transition": "(+2/0)", "above_the_valence_band_eV": {"HSE06": -0.27, "screened hybrid": 0.06, "r²SCAN+rVV10": -0.7}}]}, "formation_energy_eV_per_formula_unit": {"HSE06": -5.32, "r²SCAN+rVV10": -5.21, "rev-vdW-DF2": -4.72}}, "formation_energy_when_neutral_eV": {"caution": "Some of these results are doubtful; see the notes after them.", "from hcp Y and α-S": {"HSE06": 3.76, "r²SCAN+rVV10": 3.6, "rev-vdW-DF2": 2.99}, "on the two limits": "They are lower bounds, since a guest's own compounds with the host's elements may form first, which can raise them by several eV.", "Hf-rich, with Y from hcp Y": {"HSE06": 1.1, "r²SCAN+rVV10": 1.0, "rev-vdW-DF2": 0.64}, "S-rich, with Y from hcp Y": {"HSE06": 3.76, "r²SCAN+rVV10": 3.6, "rev-vdW-DF2": 2.99}, "notes_on_the_results": {"caution": ["The defect overlaps its images, so this value depends on the cell's size. In r²SCAN+rVV10 it moves by +0.24 eV from Γ to the zone's boundary. In r²SCAN+rVV10 and rev-vdW-DF2 a carrier spreads over the cell, unlike in HSE06."]}}, "charge_with_the_Fermi_level_at_mid_gap": {"HSE06": "+2", "screened hybrid": "+2", "r²SCAN+rVV10": "+2", "rev-vdW-DF2": "+2 or +1"}, "charges_stable_within_the_gap": {"HSE06": [2, 1, 0], "screened hybrid": [2, 1, 0, -1]}, "charge_transition_levels": [{"transition": "(+2/+1)", "caution": "Some of these results are doubtful; see the notes after them.", "from_the_vacuum_eV": {"HSE06": -5.57, "screened hybrid": -5.58, "r²SCAN+rVV10": -5.69, "rev-vdW-DF2": -5.89, "r²SCAN+rVV10 with spin–orbit coupling": -5.69}, "above_the_valence_band_eV": {"HSE06": 1.49, "screened hybrid": 1.91, "r²SCAN+rVV10": 1.02, "rev-vdW-DF2": 0.63, "r²SCAN+rVV10 with spin–orbit coupling": 0.96}, "below_the_conduction_band_eV": {"HSE06": 0.69, "screened hybrid": 1.14, "r²SCAN+rVV10": 0.61, "rev-vdW-DF2": 0.59, "r²SCAN+rVV10 with spin–orbit coupling": 0.61}, "notes_on_the_results": {"caution": ["In rev-vdW-DF2 a carrier spreads over the cell, unlike in HSE06."]}}, {"transition": "(+1/0)", "caution": "Some of these results are doubtful; see the notes after them.", "from_the_vacuum_eV": {"HSE06": -5.21, "screened hybrid": -5.23, "r²SCAN+rVV10": -5.31, "rev-vdW-DF2": -5.56, "r²SCAN+rVV10 with spin–orbit coupling": -5.3}, "above_the_valence_band_eV": {"HSE06": 1.85, "screened hybrid": 2.27, "r²SCAN+rVV10": 1.4, "rev-vdW-DF2": 0.96, "r²SCAN+rVV10 with spin–orbit coupling": 1.34}, "below_the_conduction_band_eV": {"HSE06": 0.34, "screened hybrid": 0.79, "r²SCAN+rVV10": 0.23, "rev-vdW-DF2": 0.26, "r²SCAN+rVV10 with spin–orbit coupling": 0.23}, "notes_on_the_results": {"caution": ["The defect overlaps its images, so this value depends on the cell's size. In r²SCAN+rVV10 it moves by +0.13 eV from Γ to the zone's boundary. In r²SCAN+rVV10, rev-vdW-DF2 and r²SCAN+rVV10 with spin–orbit coupling a carrier spreads over the cell, unlike in HSE06."]}}, {"transition": "(0/-1)", "caution": "Some of these results are doubtful; see the notes after them.", "from_the_vacuum_eV": {"HSE06": -4.82, "screened hybrid": -4.84, "r²SCAN+rVV10": -4.92, "r²SCAN+rVV10 with spin–orbit coupling": -4.91}, "above_the_valence_band_eV": {"HSE06": 2.23, "screened hybrid": 2.66, "r²SCAN+rVV10": 1.79, "r²SCAN+rVV10 with spin–orbit coupling": 1.73}, "below_the_conduction_band_eV": {"HSE06": -0.05, "screened hybrid": 0.4, "r²SCAN+rVV10": -0.17, "r²SCAN+rVV10 with spin–orbit coupling": -0.17}, "notes_on_the_results": {"caution": ["In r²SCAN+rVV10 and r²SCAN+rVV10 with spin–orbit coupling a carrier spreads over the cell, unlike in HSE06. At the charge -1, r²SCAN+rVV10 has another shape or spin than HSE06, and rev-vdW-DF2 starts from that."]}}, {"transition": "(-1/-2)", "caution": "Some of these results are doubtful; see the notes after them.", "from_the_vacuum_eV": {"HSE06": -4.33, "screened hybrid": -4.28}, "above_the_valence_band_eV": {"HSE06": 2.72, "screened hybrid": 3.21}, "below_the_conduction_band_eV": {"HSE06": -0.54, "screened hybrid": -0.16}, "notes_on_the_results": {"caution": ["At the charge -1, r²SCAN+rVV10 has another shape or spin than HSE06, and rev-vdW-DF2 starts from that."]}}], "agreement_of_the_methods": "HSE06, r²SCAN+rVV10 and rev-vdW-DF2 agree on the sign of the formation energy from the elements, and span 0.77 eV, or 20% of the largest. HSE06, screened hybrid, r²SCAN+rVV10 and rev-vdW-DF2 agree on its charge at mid-gap, though a level lies close to there. From the vacuum, the 4 functionals' (+2/+1) levels span 0.32 eV, or 15% of HSE06's gap. From the vacuum, the 4 functionals' (+1/0) levels span 0.35 eV, or 16% of HSE06's gap. From the vacuum, the 3 functionals' (0/-1) levels span 0.10 eV, or 5% of HSE06's gap. From the vacuum, the 2 functionals' (-1/-2) levels span 0.05 eV, or 2% of HSE06's gap.", "states": [{"charge": 2, "method": "HSE06", "net_spin_μB": 1, "structure": "One Y lies 0.90 Å outwards and 1.22 Å sideways from a site of S, with 3 S at 2.58, 2.79 and 3.00 Å and 4 Hf at 3.16, 3.48, 3.97 and 4.15 Å. The sheet bends by 0.5 Å across the cell.", "largest_moments_μB": ["Y 0.35", "Hf 0.20", "Hf 0.08"], "Bader_charges_e": ["Y +1.40"], "one_electron_levels_in_the_gap_eV": {"HSE06": ["0.60: up, filled, 43% on Hf, 29% on S, 28% on Y", "1.52: up, filled, 39% on Hf, 31% on S, 30% on Y", "0.86: down, filled, 45% on Hf, 28% on S, 28% on Y"], "r²SCAN+rVV10 with spin–orbit coupling": ["0.42: filled", "0.64: filled", "1.18: filled"]}, "charge_correction_eV": 2.24, "nearest_atoms": ["Y 0.34 -0.51 1.91", "S 1.40 -2.63 0.90", "S 2.87 0.39 1.15", "Hf 1.44 1.58 -0.65", "Hf -2.26 1.63 -0.52", "S -1.85 -2.35 1.03", "Hf -0.33 -1.66 -0.95", "S -3.78 0.54 1.17", "S 1.38 3.49 1.08", "S -2.10 3.54 1.12"], "next_states_found": [{"higher_by_eV": {"HSE06": 0.04}, "net_spin_μB": 1, "structure": "One Y lies 0.97 Å outwards and 1.33 Å sideways from a site of S, with 2 S at 2.59 Å and 3 Hf at 3.32 (×2) and 3.84 Å. From it, that site's other neighbours are 1 Hf at 4.39 Å. The sheet bends by 0.4 Å across the cell."}]}, {"charge": 1, "method": "HSE06", "net_spin_μB": 2, "structure": "One Y lies 0.94 Å outwards and 1.32 Å sideways from a site of S, with 2 S at 2.60 Å and 4 Hf at 3.26 (×2), 3.79 and 4.33 Å. The sheet bends by 0.3 Å across the cell.", "largest_moments_μB": ["Y 0.47", "Hf 0.24", "Hf 0.24", "Hf 0.11", "Hf 0.10", "Hf 0.10", "S 0.05"], "Bader_charges_e": ["Y +1.35"], "one_electron_levels_in_the_gap_eV": {"HSE06": ["0.53: up, filled, 42% on Hf, 29% on S, 28% on Y", "1.46: up, filled, 41% on Hf, 30% on Y, 29% on S", "1.82: up, filled, 49% on Hf, 39% on S, 11% on Y", "0.86: down, filled, 45% on Hf, 28% on S, 28% on Y"], "r²SCAN+rVV10 with spin–orbit coupling": ["0.37: filled", "0.62: filled", "1.10: filled", "1.43: filled"]}, "charge_correction_eV": 0.67, "nearest_atoms": ["Y 0.57 -0.33 2.06", "S 1.18 -2.70 1.17", "S 2.93 0.33 1.17", "Hf -2.52 1.45 -0.40", "Hf -0.56 -1.79 -0.62", "Hf 1.27 1.38 -0.63", "S 1.19 3.28 1.14", "S -2.25 -2.67 1.14", "S -2.33 3.35 1.23", "S -4.07 0.34 1.23", "Hf 3.09 -1.79 -0.36", "S -2.46 -0.68 -1.76", "S -0.64 2.47 -1.76"], "next_states_found": [{"higher_by_eV": {"HSE06": 0.01}, "net_spin_μB": 0, "structure": "One Y lies 0.85 Å outwards and 1.19 Å sideways from a site of S, with 3 S at 2.57, 2.83 and 2.97 Å and 4 Hf at 3.13, 3.41, 3.96 and 4.04 Å. The sheet bends by 0.5 Å across the cell."}, {"higher_by_eV": {"HSE06": 0.04}, "net_spin_μB": 0, "structure": "One Y lies 0.93 Å outwards and 1.29 Å sideways from a site of S, with 2 S at 2.60 Å and 4 Hf at 3.27 (×2), 3.82 and 4.30 Å. The sheet bends by 0.4 Å across the cell."}]}, {"charge": 0, "method": "HSE06", "net_spin_μB": 1, "structure": "One Y lies 0.92 Å outwards and 1.34 Å sideways from a site of S, with 2 S at 2.60 Å and 4 Hf at 3.17 (×2), 3.68 and 4.28 Å. The sheet bends by 0.3 Å across the cell.", "largest_moments_μB": ["Y 0.34", "Hf 0.18", "Hf 0.17"], "Bader_charges_e": ["Y +1.28"], "one_electron_levels_in_the_gap_eV": {"HSE06": ["0.54: up, filled, 44% on Hf, 28% on S, 28% on Y", "1.46: up, filled, 44% on Hf, 28% on S, 28% on Y", "1.71: up, filled, 49% on Hf, 38% on S, 13% on Y", "0.77: down, filled, 46% on Hf, 28% on S, 26% on Y", "1.77: down, filled, 50% on Hf, 38% on S, 12% on Y"], "r²SCAN+rVV10 with spin–orbit coupling": ["0.37: filled", "0.58: filled", "1.09: filled", "1.42: filled"]}, "nearest_atoms": ["Y -0.58 -0.34 2.07", "S -1.18 -2.73 1.23", "S -2.95 0.35 1.24", "Hf 2.48 1.44 -0.33", "Hf -1.25 1.32 -0.56", "Hf 0.51 -1.73 -0.57", "S 2.25 -2.67 1.19", "S -1.20 3.30 1.19", "S 4.08 0.34 1.28", "S 2.33 3.38 1.27", "Hf -3.01 -1.73 -0.32", "S 0.64 2.47 -1.72", "S 2.45 -0.67 -1.72"], "next_states_found": [{"higher_by_eV": {"HSE06": 0.01}, "net_spin_μB": 3, "structure": "One Y lies 0.91 Å outwards and 1.29 Å sideways from a site of S, with 2 S at 2.62 Å and 4 Hf at 3.19 (×2), 3.75 and 4.20 Å. The sheet bends by 0.3 Å across the cell."}]}, {"charge": -1, "method": "HSE06", "net_spin_μB": 2, "structure": "One Y lies 0.92 Å outwards and 1.35 Å sideways from a site of S, with 2 S at 2.61 Å and 4 Hf at 3.12 (×2), 3.62 and 4.23 Å. The sheet bends by 0.3 Å across the cell.", "largest_moments_μB": ["Y 0.40", "Hf 0.30", "Hf 0.30", "Hf 0.12", "Hf 0.10", "Hf 0.10"], "Bader_charges_e": ["Y +1.24"], "one_electron_levels_in_the_gap_eV": {"HSE06": ["0.51: up, filled, 45% on Hf, 28% on S, 27% on Y", "1.44: up, filled, 45% on Hf, 28% on Y, 27% on S", "1.58: up, filled, 50% on Hf, 36% on S, 14% on Y", "1.81: up, filled, 54% on Hf, 40% on S, 6% on Y", "0.81: down, filled, 47% on Hf, 27% on Y, 26% on S", "1.72: down, filled, 50% on Hf, 36% on S, 14% on Y"], "r²SCAN+rVV10 with spin–orbit coupling": ["0.51 (×2): filled", "1.38 (×2): filled", "1.43 (×2): filled"]}, "charge_correction_eV": 0.29, "nearest_atoms": ["Y -0.59 -0.34 2.09", "S -1.15 -2.75 1.28", "S -2.96 0.38 1.27", "Hf 2.42 1.39 -0.33", "Hf 0.50 -1.69 -0.50", "Hf -1.22 1.28 -0.50", "S 2.27 -2.68 1.21", "S -1.19 3.30 1.21", "S 2.35 3.36 1.28", "S 4.09 0.35 1.28", "Hf -2.97 -1.72 -0.25", "S 2.49 -0.71 -1.72", "S 0.63 2.51 -1.72"], "next_states_found": [{"higher_by_eV": {"HSE06": 0.04}, "net_spin_μB": 0, "structure": "One Y lies 0.91 Å outwards and 1.36 Å sideways from a site of S, with 2 S at 2.59 Å and 4 Hf at 3.17 (×2), 3.65 and 4.29 Å. The sheet bends by 0.3 Å across the cell."}]}, {"charge": -2, "method": "HSE06", "net_spin_μB": 1, "structure": "One Y lies 0.91 Å outwards and 1.37 Å sideways from a site of S, with 2 S at 2.59 Å and 4 Hf at 3.12 (×2), 3.60 and 4.23 Å. The sheet bends by 0.3 Å across the cell.", "largest_moments_μB": ["Y 0.22", "Hf 0.16", "Hf 0.16", "Hf 0.06", "Hf 0.06", "Hf 0.06", "Hf 0.05"], "Bader_charges_e": ["Y +1.20"], "one_electron_levels_in_the_gap_eV": {"HSE06": ["0.65: up, filled, 46% on Hf, 27% on S, 27% on Y", "1.63: up, filled, 50% on Hf, 36% on S, 14% on Y", "1.68: up, filled, 48% on Hf, 29% on S, 23% on Y", "1.88: up, filled, 54% on Hf, 40% on S, 6% on Y", "0.83: down, filled, 46% on Hf, 28% on Y, 26% on S", "1.72: down, filled, 51% on Hf, 36% on S, 13% on Y", "1.98: down, filled, 55% on Hf, 37% on S, 9% on Y"]}, "charge_correction_eV": 1.54, "nearest_atoms": ["Y -0.59 -0.34 2.08", "S -1.15 -2.74 1.28", "S -2.95 0.38 1.28", "Hf 2.42 1.39 -0.34", "Hf -1.24 1.27 -0.51", "Hf 0.48 -1.71 -0.51", "S 2.27 -2.68 1.20", "S -1.18 3.30 1.20", "S 4.09 0.35 1.27", "S 2.35 3.37 1.27", "Hf -2.97 -1.71 -0.25", "S 2.48 -0.71 -1.74", "S 0.63 2.50 -1.74"]}], "run_times": ["r²SCAN+rVV10 single point in our DFT code (36 atoms): 14 s on 4 vCPUs (AMD EPYC).", "r²SCAN+rVV10 rough relaxations of the search, up to eight in turn, in our DFT code, 17 runs (36 atoms): 51 to 4,099 s each on 4 vCPUs (AMD EPYC 9755).", "relaxations with a learned potential, and not DFT (36 atoms): 3 s on one shared H100.", "r²SCAN+rVV10 single point in our DFT code, 6 runs (108 atoms): 43 to 245 s each on 16 vCPUs (AMD EPYC, AMD EPYC 9755, Intel Xeon 6975P-C).", "r²SCAN+rVV10 relaxation in our DFT code, 11 runs (108 atoms): 124 to 584 s each on 16 vCPUs (AMD EPYC 9755, Intel Xeon 6975P-C).", "HSE06 single point in our DFT code (108 atoms): 17 s on one H200.", "HSE06 relaxation in our DFT code, 13 runs (108 atoms): 18 to 37 s each on one H100.", "HSE06 search for a lower electronic state in our DFT code, 8 runs (108 atoms): 40 to 166 s each on one H100.", "r²SCAN+rVV10 search for a lower electronic state in our DFT code, 6 runs (108 atoms): 505 to 1,326 s each on 16 vCPUs (AMD EPYC 9755, Intel Xeon 6975P-C).", "screened hybrid single point in our DFT code (108 atoms): 38 s on one H200.", "screened hybrid single point with a search for a lower electronic state in our DFT code, 5 runs (108 atoms): 115 to 173 s each on one H100.", "rev-vdW-DF2 single point in our DFT code (108 atoms): 30 s on 16 vCPUs (AMD EPYC).", "rev-vdW-DF2 relaxation with a search for a lower electronic state in our DFT code, 5 runs (108 atoms): 174 to 393 s each on 16 vCPUs (AMD EPYC 9755, Intel Xeon 6975P-C).", "r²SCAN+rVV10 spin–orbit single point in our DFT code (108 atoms): 22 s on one H100.", "r²SCAN+rVV10 spin–orbit single point with a search for a lower electronic state in our DFT code, 4 runs (108 atoms): 20 to 101 s each on one H100."]}